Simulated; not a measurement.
{"formula": "CeIr2", "space_group": "Fd-3m", "property": "relaxed structure and ground state", "method": {"name": "optB88-vdW", "program": "VASP 6.6.1", "in_general": "The crystal is relaxed with density functional theory in VASP, a plane-wave PAW code, using optB88-vdW, a nonlocal van der Waals functional, with spin. DFT starts from a learned potential's guess (PET-MAD or PET-OMat) where that lies near the starting structure, and from the starting structure too where the guess goes far. A few collinear magnetic orders are tried wherever a moment survives, and the relaxation keeps the starting symmetry unless such an order lowers it. All this is at 0 K, for perfectly ordered crystals, without zero-point energy, spin–orbit coupling or a Hubbard U. VASP gives the energies, forces and stresses, and our own optimiser moves the atoms and the cell, with the stress corrected for the finite cutoff.", "caveats": ["A partly filled f shell can have several states, which VASP didn't search, so this one may not be the lowest. We haven't tested this functional against measurements on such crystals."]}, "notes": ["Ce's 4f electrons are in the valence. Functionals often place such levels poorly, and we haven't tested optB88-vdW on them.", "A partly filled f shell can have several states, which VASP didn't search, so this one may not be the lowest. We haven't tested this functional against measurements on such crystals."], "caution": "Some of these results are doubtful; see the notes after them.", "structure": {"origin_choice": 2, "cell": {"a": 7.634}, "sites": [["Ce", "8a", 0.125, 0.125, 0.125], ["Ir", "16d", 0.5, 0.5, 0.5]], "relaxed_in": "optB88-vdW", "starting_structure": "a calculated one from the Materials Project", "before_relaxation": {"space_group": "Fd-3m", "origin_choice": 2, "cell": {"a": 7.595}, "sites": [["Ce", "8a", 0.125, 0.125, 0.125], ["Ir", "16d", 0.5, 0.5, 0.5]]}}, "values": {"volume_Å3_per_atom": 18.54, "density_g_per_cm3": 15.66, "formation_energy_eV_per_atom": -0.818, "band_gap_eV": 0.0, "magnetic_order": "ferromagnetic", "net_spin_moment_μB_per_formula_unit": 0.13, "largest_atomic_spin_moment_μB": 0.12}, "notes_on_the_results": {"notes": ["Relaxed CeIr₂: space group Fd-3m, 6 atoms in the primitive cell, 18.54 Å³ per atom, 15.66 g/cm³", "Neighbours: Ce has 12 Ir at 3.16 Å and 4 Ce at 3.31 Å. Ir has 6 Ir at 2.70 Å and 6 Ce at 3.16 Å [icosahedron].", "Formation energy: −0.818 eV per atom, from fcc Ce (space group Fm-3m) and fcc Ir (space group Fm-3m).", "Magnetism: undecided, since the lowest states are too close to rank with confidence. The results here are for one of them, which is ferromagnetic, with a net moment of 0.13 μB per formula unit (μ₀M = 0.027 T). The moments within atomic spheres, whose radii are about 0.4 of each atom's shortest bond and so grow with it, are Ce 0.12 μB. DFT often gives a metal weak moments that the real one lacks, so these may not be real.", "This is the lowest state found from six collinear starts. On the structure relaxed from parallel spins, rougher runs with fewer k-points give the states these energies in meV per Ce: parallel (0.4 μB on Ce), −2.1; no moments, 0. With the full k-points, and relaxed only where that promised a gain, the best other state lies 0.6 meV per Ce higher.", "Band gap (optB88-vdW): none, so it is a metal. The density of states at the Fermi level, averaged over about 0.1 eV, is 1.89 per eV per atom. The run for these bands lost most of the state's weak moments, so that is nearly the density without them, and no spin polarisation is given."]}, "run_times": {"this_calculation": ["VASP, optB88-vdW single point, 10 runs: from 57 s (6 atoms, 6×6×6 k-mesh, light settings) to 18 min (12 atoms, 108 k-points, spin-polarised, light settings) on 16 vCPUs (AMD EPYC), summing to 60 min.", "The learned potential PET-OMat, finite-difference Hessian to precondition DFT's relaxation, 2 runs (6 atoms): 12 to 14 s each on 4 vCPUs (AMD EPYC).", "VASP, optB88-vdW relaxation, 2 runs (6 atoms, 6×6×6 k-mesh, spin-polarised, 3 steps): 5.6 to 8.7 min each on 16 vCPUs (AMD EPYC).", "VASP, optB88-vdW single point with band energies, 2 runs (6 atoms, 432 k-points, bands at 45 k-points, spin-polarised): 4.3 to 4.8 min each on 16 vCPUs (AMD EPYC).", "Together these used 22 vCPU-hours."]}}